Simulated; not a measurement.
{"formula": "La3AsS5Br2", "space_group": "Cc", "property": "relaxed structure and formation energy", "method": {"name": "r²SCAN+rVV10", "program": "dft"}, "notes": ["A learned potential took the relaxation's first steps, and DFT finished it. No distortion of lower symmetry was looked for, except any that an order of spins or orbitals brings, so the crystal may be unstable against one.", "The hull is built from a list of measured and predicted phases of these elements, in the same method. Most of those were relaxed by a learned potential and then loosely by DFT, which in a few left the potential's cell as it was.", "A label such as La1 counts that element's sites, in the structure's order.", "Our list of phases has no other structure of this formula, so none was compared.", "The gap in r²SCAN+rVV10 is typically 20 to 30% too narrow, by our tests."], "structure": {"cell": {"a": 22.3, "b": 7.15, "c": 7.158, "beta": 98.52}, "sites": [["La", "4a", 0, 0.197, 0], ["La", "4a", 0.1505, 0.1997, 0.4971], ["La", "4a", 0.3488, 0.2942, 0.8542], ["As", "4a", 0.3025, 0.1916, 0.3029], ["S", "4a", 0.0777, 0.0494, 0.7505], ["S", "4a", 0.2366, 0.048, 0.8304], ["S", "4a", 0.2679, 0.4132, 0.4867], ["S", "4a", 0.3783, 0.0795, 0.5193], ["S", "4a", 0.4199, 0.4452, 0.1824], ["Br", "4a", 0.0055, 0.3787, 0.3863], ["Br", "4a", 0.1369, 0.3862, 0.1095]], "relaxed_in": "r²SCAN+rVV10", "before_relaxation": {"source": "a guess, made by putting other elements into another crystal's structure, and relaxing or resizing it with learned potentials", "space_group": "Cc", "cell": {"a": 22.444, "b": 7.117, "c": 7.243, "beta": 98.7}, "sites": [["La", "4a", 0, 0.1966, 0], ["La", "4a", 0.1505, 0.1994, 0.5014], ["La", "4a", 0.3489, 0.2954, 0.8583], ["As", "4a", 0.3024, 0.1893, 0.3129], ["S", "4a", 0.0776, 0.0498, 0.7525], ["S", "4a", 0.2364, 0.051, 0.8357], ["S", "4a", 0.268, 0.4132, 0.4928], ["S", "4a", 0.378, 0.0784, 0.5254], ["S", "4a", 0.4201, 0.4461, 0.1845], ["Br", "4a", 0.0053, 0.3797, 0.3834], ["Br", "4a", 0.1366, 0.3873, 0.1176]]}}, "values": {"formation_energy_eV_per_atom": -1.995, "energy_above_hull_meV_per_atom": 0, "cohesive_energy_eV_per_atom": 5.09, "band_gap_eV": 2.46, "gap_is_direct": false, "least_direct_gap_eV": 2.55, "density_g_per_cm3": 4.78, "volume_Å3_per_atom": 25.66, "magnetic_order": "none", "dimensions_of_bonding": 3, "is_polar": true, "nearest_neighbours_Å": {"As–S": 2.26, "La–S": 2.82, "La–Br": 3.04}, "neighbours": {"La1 and La2": "5 S at 2.82 to 3.17 Å and 3 Br at 3.04 to 3.46 Å", "La3": "7 S at 2.84 to 3.08 Å, 2 As at 3.59 and 3.63 Å and 1 Br at 3.68 Å [1 more As at 3.82 Å]", "As": "3 S (1 at 2.26, 1 at 2.27 and 1 at 2.29 Å) and 2 La at 3.59 and 3.63 Å", "S1 and S5": "4 La at 2.82 to 2.97 Å", "S2, S3 and S4": "1 As at 2.26 to 2.29 Å and 3 La at 2.96 to 3.17 Å", "Br1": "4 La at 3.04 to 3.68 Å", "Br2": "3 La (1 at 3.05, 1 at 3.10 and 1 at 3.32 Å)"}, "lowest_mixture_of_other_formulas": [{"formula": "LaSBr", "space_group": "P2_1/c", "share_of_atoms": 0.429, "formation_energy_eV_per_atom": -2.444, "structure_is_by_analogy": true}, {"formula": "La2AsS5Br", "space_group": "Pna2_1", "share_of_atoms": 0.351, "formation_energy_eV_per_atom": -1.641, "structure_is_by_analogy": true}, {"formula": "La4As2S9", "space_group": "Pbcn", "share_of_atoms": 0.195, "formation_energy_eV_per_atom": -1.782, "structure_is_by_analogy": true}, {"formula": "As", "share_of_atoms": 0.026}], "energy_above_that_mixture_meV_per_atom": -25}, "measured": ["Measured: band gap 2.83 eV (monoclinic, Pr3AsS5Cl2 type, powder, 300 K, UV-Vis diffuse reflectance)."], "notes_on_the_results": {"notes": ["Through its 5 S and 3 Br, La1 shares faces with 2 La, edges with 6 La, and corners with 4 La and 1 As. Through its 5 S and 3 Br, La2 shares a face with 1 La, edges with 5 La and 1 As, and corners with 6 La and 1 As. Through its 7 S and 1 Br, La3 shares a face with 1 La, edges with 5 La and 2 As, and corners with 6 La and 1 As. Through its 3 S, As shares edges with 3 La, and corners with 3 La.", "The formation energy is relative to double hcp La, grey As, orthorhombic S₈ and solid Br₂.", "The relaxed crystal is itself among the listed phases, one built by analogy with a form of Pr₃AsS₅Cl₂.", "No moments survive from a start with parallel spins.", "The band gap is indirect, from Γ to the zone-boundary point k = (1, 0, 0). At their nearest, the two edges' k-points lie 0.28 Å⁻¹ apart. The least direct gap lies at Γ. Here k is in the reciprocal axes of the conventional cell."], "on_the_method": {"known_error": "On compounds with a large volume per atom in our tests, it missed measured formation enthalpies by 0.06 eV per atom and volumes by 1.7% on average. Its competing phases and elements may have used any of our builds. Put on one zero, their energies agreed within 0.13 meV per atom in nine of ten, but about one magnetic run in fifty ended in another state."}}, "run_times": {"relaxation_and_ground_state": ["The learned potential PET-MAD, first guess at the structure, which DFT may not use (22 atoms): 10 s on 4 vCPUs (AMD EPYC).", "r²SCAN+rVV10 single point, 2 runs (22 atoms): 13 s (25 k-points, spin-polarised) and 14 s (100 k-points) on 16 vCPUs (AMD EPYC).", "r²SCAN+rVV10 relaxation (22 atoms, 25 k-points, 7 steps): 16 s on 16 vCPUs (AMD EPYC).", "r²SCAN+rVV10 single point with band energies, 2 runs (22 atoms, 25 k-points): 11 s (bands at 10 k-points) and 27 s (bands at 64 k-points) on 16 vCPUs (AMD EPYC).", "Together these used 22 vCPU-minutes."]}}